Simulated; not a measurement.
{"formula": "Sc3In2Al", "space_group": "P4/mmm", "property": "orbital make-up of the electronic states", "method": {"name": "r²SCAN, with Löwdin's projections of the states", "program": "our DFT code", "known_error": "In our tests on 61 crystals, our DFT code and VASP agreed within 0.05 eV on a centre and 1 point on a share nine times in ten, but another choice of orbitals often changes a share by 10 to 60% of itself, and typically moves a centre by 0.1 eV, or by 0.3 for an early metal's d and 0.7 for a metal's p."}, "notes": ["Our DFT code projects the states on free atoms' orbitals, made orthogonal by Löwdin's method, and our own script averages over energy, so counts and shares are approximate.", "A shell's centre is the mean energy of the middle 80% of its filled states, over all its element's atoms, and its marks are the means around their 10% and 90% points. Its count includes its share of the bonds, so a formally empty shell has one too.", "Energies are from the Fermi level, and states are counted down to −17 eV. A shell may have gaps between its marks, so its centre is a mean and needn't be a level. Weight in a distant band can pull a mark far out, and the centre too.", "Densities of states are of both spins, and are converged to about 5%, except beside narrow peaks and in dips. Those at the Fermi level are averaged over about 0.1 eV, so beside a steep edge they take in its tail.", "The rest of the states lies in shells that aren't named, such as most elements' outer s, or in no orbital, as between the atoms. Most metals' empty p shells aren't projected on, so their neighbours' counts and shares take in part of that weight.", "The d shell of Sc is wide enough to take in part of the neighbours' states, so its weight in the filled states and at the Fermi level can be too high.", "These states are calculated without spin–orbit coupling, which would split In 5p.", "The remaining notes are on the crystal's structure and ground state.", "r²SCAN can give a metal moments that are too large, or that the real one lacks, and can choose the wrong order."], "caution": "The crystal's structure or ground state is in some doubt; see the notes after the results.", "values": {"filled_shells": {"Sc 3d": {"electrons_per_atom": 1.9, "centre_eV": -1.51, "lower_mark_eV": -4.5, "upper_mark_eV": -0.3}, "In 5s": {"electrons_per_atom": 1.1, "centre_eV": -5.95, "lower_mark_eV": -8.2, "upper_mark_eV": -2.8}, "In 5p": {"electrons_per_atom": 2.4, "centre_eV": -2.6, "lower_mark_eV": -6.4, "upper_mark_eV": -0.7}, "Al 3p": {"electrons_per_atom": 2.5, "centre_eV": -2.44, "lower_mark_eV": -5.6, "upper_mark_eV": -0.8}}, "states_at_the_fermi_level_per_eV_per_atom": 0.53, "mean_states_per_eV_per_atom_in_ranges_from_the_fermi_level": {"−1.5 to 0 eV": 0.62, "−0.3 to 0 eV": 0.49, "0 to 0.3 eV": 0.59, "0 to 1.5 eV": 0.73}, "shares_at_the_fermi_level_percent": {"Sc 3d": 74, "In 5p": 12, "Al 3p": 5, "In 5s": 1, "the rest": 8}, "states_at_the_fermi_level_per_eV_per_atom_of_its_element": {"Sc 3d": 0.79, "In 5s": 0.019, "In 5p": 0.19, "Al 3p": 0.16}}, "structure": {"cell": {"a": 3.152, "c": 12.867}, "sites": [["Sc", "1a", 0, 0, 0], ["Sc", "2g", 0, 0, 0.3447], ["In", "2h", 0.5, 0.5, 0.1712], ["Al", "1d", 0.5, 0.5, 0.5]], "relaxed_in": "r²SCAN", "starting_structure": "a calculated one from the Alexandria database"}, "ground_state": {"method": "r²SCAN", "program": "our DFT code", "energy_above_hull_meV_per_atom": 7, "magnetic_order": "antiferromagnetic", "kind_of_order_is_decided_in_this_method": false}, "notes_on_the_results": {"notes": ["Within 1.5 eV of the Fermi level the density of states, per eV and atom and averaged over about 0.1 eV, is highest (1.03) at +0.90 eV. Within 1.5 eV of the Fermi level it is lowest (0.49) at −0.20 eV.", "The remaining notes are on the crystal's structure and ground state.", "The magnetic order is undecided, since the lowest states are too close to rank with confidence."]}, "run_times": {"this_property": ["Our DFT code, r²SCAN single point with density of states (12 atoms, 363 k-points, 1,323-point k-mesh for the density of states, spin-polarised): 28 s on 16 vCPUs (AMD EPYC)."]}}